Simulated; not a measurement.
{"step": "Si–Si + H₂O → Si–OH + H–Si", "site": "a vacancy of O", "place": "1.2 Å into the amorphous SiO₂ from interface 1, amorphous La₂O₃ under amorphous SiO₂", "stack": "amorphous La₂O₃ on amorphous SiO₂", "series": ["the reactions of one O vacancy (at O38, a vacancy of O) in a stack of amorphous La₂O₃ on amorphous SiO₂, by the reagent", "the step Si–Si + H₂O → Si–OH + H–Si, at the O vacancy of amorphous SiO₂ in a stack of amorphous La₂O₃ on amorphous SiO₂, by its depth at interface 1, amorphous La₂O₃ under amorphous SiO₂"], "model": "The clean cell has 195 atoms and is 11.0 × 11.0 Å in the plane. It repeats 13 Å of amorphous La₂O₃ and 13 Å of amorphous SiO₂, with no vacuum. The periodic stack has 13 Å of amorphous La₂O₃ and 13 Å of amorphous SiO₂, with two abrupt interfaces and no hydrogen. Both glasses were melted and quenched together, with walls to keep their cations from mixing, on the learned potential NEP89, and then annealed on the learned potential PET-MAD, while a restraint kept the layers from polarising along the normal. This one was chosen from 8 that r²SCAN relaxed, by their energies, gaps, built-in fields and odd coordinations. r²SCAN aged it by keeping whichever of 280 local disturbances lowered it, and relaxed its atoms and its period at a fixed area. It is one model of many possible local structures.", "method": "Plane-wave PAW DFT in our DFT code, with waves that fade out about a cutoff of 510 eV and end at 561, the one k-point (¼, ¼, ¼) and 0.01 eV of Gaussian smearing. A model of springs sketched routes for this step, with its possible partners and the sides from which they meet. A learned potential followed those, and proposed 4 routes. The meta-GGA r²SCAN took a single point at each one's top, and relaxed the ends of each, with all atoms free in a fixed lattice. It ran a climbing-image nudged elastic band of five inner images on 3 of them, and the one with about the lowest top is given, with a preference for the named bonds and for low ends. The screened hybrid HSE06 then relaxed that route's ends and band again. The values in the double range-separated hybrid HISS are single points on HSE06's structures. The values in r²SCAN+rVV10 and the GGA RPBE are single points on r²SCAN's structures. The periodic images of each stage's fitted dipole are removed by this study's own model of layered dielectrics. Every functional's start, top and end were solved with a search for lower electronic states. This is one step at one site of one model, and another mechanism can be lower. The energies have no vibrations, tunnelling or temperature.", "known_errors": "Against 10 measured activation energies of H₂'s reaction with dangling bonds and of the H's loss, with zero-point terms, HSE06 was 0.35 eV off on average (16% of their size). That missed our marks, but beat predicting no change between like cases. The others' mean misses were: HISS 0.36 eV (17%), r²SCAN 0.39 eV (18%). At the Si and Ge of a channel, its barriers counted from H₂ in the gas were on average 0.33 eV too low (21%), and its energies to free an H atom 0.48 eV too high (18%). Some of the measured barriers count from H₂ dissolved in the oxide, which could move that first error by 0.1 eV (6%) either way. Those are all in Si, SiGe, SiC or SiO₂, and no other material's, passivant's or step's energy was checked. In 162 cases drawn at random, a wider search from another seed found a top over 0.1 eV lower in r²SCAN for 11, by up to 1.05 eV (65% of its barrier). In 124 cases, VASP's r²SCAN barrier on the same structures differed by 0.01 eV on average (0.9%). A site alone was relaxed once from the clean stack's structure, with no search for lower forms. ", "notes": ["In r²SCAN another route's start, with the reactants placed otherwise, lies 0.05 eV under this one's, so the barrier from there is that much higher."], "conventions": "The reaction energy is the end's less the start's. Each is this route's own local minimum, with the reactants or the products side by side, and their lowest form can lie well under it. Atoms keep their numbers in the clean stack, but for added ones and the site's own H, which follow those, and z runs across the layers. Each near atom is given in one periodic image, so a bond may cross the cell's edge. An IAO charge is an atom's charge in our DFT code's intrinsic atomic orbitals.", "bonds_in_HSE06": {"broken": ["La34–O64", "Si102–Si107", "O196–H198"], "formed": ["La5–O196", "La7–O166", "La25–O64", "Si102–O196", "Si107–H198"]}, "barrier_eV": {"HSE06": 1.71, "HISS": 1.83, "r²SCAN": 1.63, "r²SCAN+rVV10": 1.64, "RPBE": 1.7}, "reverse_barrier_eV": {"HSE06": 3.14, "HISS": 3.48, "r²SCAN": 3.12, "r²SCAN+rVV10": 3.12, "RPBE": 2.67}, "reaction_energy_eV": {"HSE06": -1.43, "HISS": -1.65, "r²SCAN": -1.49, "r²SCAN+rVV10": -1.48, "RPBE": -0.97}, "eV over the neutral site alone and H₂O in the gas": {"start": {"HSE06": -0.06, "HISS": -0.13, "r²SCAN": -0.29, "r²SCAN+rVV10": -0.47, "RPBE": 0.25}, "top": {"HSE06": 1.65, "HISS": 1.7, "r²SCAN": 1.34, "r²SCAN+rVV10": 1.17, "RPBE": 1.95}, "end": {"HSE06": -1.48, "HISS": -1.78, "r²SCAN": -1.78, "r²SCAN+rVV10": -1.96, "RPBE": -0.72}}, "agreement_of_the_functionals": {"spread_of_the_barrier": "0.20 eV, or 12% of HSE06's barrier", "all_give_the_reaction_energy_one_sign": true}, "paths": {"HSE06": {"distance_along_it_angstrom": [0.0, 1.59, 4.29, 6.0, 7.81, 9.76, 11.62], "uncorrected_energy_eV": [0.0, 0.08, 1.71, -0.48, -0.94, -1.15, -1.43], "lengths_angstrom": {"La5–O196": [3.82, 4.76, 4.54, 4.15, 3.86, 3.21, 2.96], "La7–O166": [3.41, 3.44, 3.37, 3.3, 3.0, 2.88, 2.81], "La25–O64": [4.15, 4.09, 3.96, 3.67, 2.5, 2.38, 2.33], "La34–O64": [2.55, 2.57, 2.57, 2.71, 4.03, 4.36, 4.4], "Si102–Si107": [2.43, 2.42, 3.06, 3.42, 3.66, 3.84, 3.95], "Si102–O196": [3.05, 2.79, 1.84, 1.64, 1.64, 1.65, 1.66], "Si107–H198": [3.42, 3.44, 1.92, 1.43, 1.45, 1.46, 1.48], "O196–H198": [0.96, 0.96, 1.12, 2.01, 2.35, 2.33, 2.32]}}, "r²SCAN": {"distance_along_it_angstrom": [0.0, 1.45, 2.68, 4.35, 6.47, 8.57, 10.77], "uncorrected_energy_eV": [0.0, 0.06, 0.21, 1.63, -0.73, -1.1, -1.49], "lengths_angstrom": {"La5–O196": [3.93, 4.77, 4.96, 4.63, 4.03, 3.27, 2.94], "La7–O166": [3.44, 3.47, 3.47, 3.43, 3.3, 2.97, 2.81], "La25–O64": [4.2, 4.14, 4.13, 4.05, 3.56, 2.48, 2.35], "La34–O64": [2.58, 2.6, 2.6, 2.61, 2.84, 4.05, 4.33], "Si102–Si107": [2.42, 2.41, 2.47, 2.93, 3.34, 3.82, 3.95], "Si102–O196": [3.04, 2.8, 2.55, 1.87, 1.64, 1.66, 1.67], "Si107–H198": [3.47, 3.43, 2.92, 1.87, 1.44, 1.46, 1.48], "O196–H198": [0.96, 0.96, 0.96, 1.19, 2.14, 2.34, 2.34]}}}, "hydrogen's_vibrations_in_r²SCAN": {"moving_atoms_with_all_others_held": ["H198"], "harmonic_modes_per_cm": {"start": [439, 1112, 3693], "top": ["1056i", 1055, 1496], "end": [764, 980, 2168]}, "zero_point_energy_to_add_eV": {"barrier": {"H": -0.167, "D": -0.118}, "reverse_barrier": {"H": -0.084, "D": -0.06}, "reaction_energy": {"H": -0.083, "D": -0.058}}}, "rates": {"about": "Estimates as (kT/h) exp(−barrier/kT), with any zero-point term above, and with no entropy or tunnelling. They are for atoms that already lie as at that end, so the supply of a reactant isn't in them. A barrier under 0.15 eV has none, nor has a path with no top between its ends, or an end that is held or that lies over a dip. The isotope ratio is from the harmonic partition functions of the modes above. An error of 0.1 eV is a factor of 18 at 125 °C, and of 6 at 400 °C.", "forward at 125 °C": {"log10_per_second": {"HSE06": -6.6, "HISS": -8.1, "r²SCAN": -5.6, "r²SCAN+rVV10": -5.7, "RPBE": -6.5}, "spread_in_decades": 2.5, "rate_over_that_with_D_for_every_moving_H": 4.8}, "forward at 400 °C": {"log10_per_second": {"HSE06": 1.6, "HISS": 0.7, "r²SCAN": 2.2, "r²SCAN+rVV10": 2.1, "RPBE": 1.7}, "spread_in_decades": 1.5, "rate_over_that_with_D_for_every_moving_H": 2.7}, "reverse at 125 °C": {"log10_per_second": {"HSE06": -25.8, "HISS": -30.1, "r²SCAN": -25.5, "r²SCAN+rVV10": -25.5, "RPBE": -19.8}, "spread_in_decades": 10.3, "rate_over_that_with_D_for_every_moving_H": 2.2}, "reverse at 400 °C": {"log10_per_second": {"HSE06": -9.7, "HISS": -12.3, "r²SCAN": -9.6, "r²SCAN+rVV10": -9.6, "RPBE": -6.2}, "spread_in_decades": 6.1, "rate_over_that_with_D_for_every_moving_H": 1.7}}, "electrons_in_HSE06": {"gap of amorphous La₂O₃, eV": 4.72, "start": {"iao_charges": {"O196": -0.78, "H197": 0.4, "H198": 0.4, "Si107": 1.34, "Si102": 1.33}}, "top": {"iao_charges": {"O196": -0.71, "H197": 0.41, "H198": 0.22, "Si107": 1.12, "Si102": 1.64}, "localised orbitals over the valence edge of amorphous La₂O₃": [{"eV": 0.76, "spin": "both", "filling": 1.0, "largest_shares": {"H198": 0.24, "Si107": 0.23, "O196": 0.13, "O64": 0.1}}, {"eV": 5.45, "spin": "both", "filling": 0.0, "largest_shares": {"Si102": 0.09, "H198": 0.07, "La5": 0.06, "O63": 0.05}}]}, "end": {"iao_charges": {"O196": -0.83, "H197": 0.42, "H198": -0.21, "Si107": 1.55, "Si102": 1.76}}}, "ends_in_HSE06": {"start": [{"atom": "O196", "bonds_angstrom": {"H198": 0.96, "H197": 0.963}, "bond_angles_degrees": [106.2]}, {"atom": "H197", "bonds_angstrom": {"O196": 0.963}}, {"atom": "H198", "bonds_angstrom": {"O196": 0.96}}, {"atom": "Si107", "bonds_angstrom": {"O64": 1.615, "O185": 1.657, "O180": 1.668, "Si102": 2.434}, "bond_angles_degrees": [95.9, 102.7, 106.8, 109.9, 115.6, 124.9]}, {"atom": "Si102", "bonds_angstrom": {"O63": 1.61, "O46": 1.652, "O183": 1.679, "Si107": 2.434}, "bond_angles_degrees": [105.4, 106.3, 106.7, 110.9, 113.2, 114.2]}], "end": [{"atom": "O196", "bonds_angstrom": {"H197": 0.96, "Si102": 1.664, "La5": 2.963}, "bond_angles_degrees": [108.8, 114.1, 118.0]}, {"atom": "H197", "bonds_angstrom": {"O196": 0.96}}, {"atom": "H198", "bonds_angstrom": {"Si107": 1.48}}, {"atom": "Si107", "bonds_angstrom": {"H198": 1.48, "O64": 1.593, "O185": 1.618, "O180": 1.638}, "bond_angles_degrees": [102.7, 106.0, 109.2, 111.3, 113.5, 114.2]}, {"atom": "Si102", "bonds_angstrom": {"O63": 1.591, "O46": 1.634, "O183": 1.634, "O196": 1.664}, "bond_angles_degrees": [101.5, 107.5, 109.5, 112.0, 112.7, 113.6]}]}, "near_atoms_in_HSE06_angstrom": {"start": {"H198": [0.22, 1.47, 1.34], "O196": [-0.23, 1.29, 0.51], "H197": [-1.12, 1.02, 0.74], "Si107": [0.83, -0.05, -1.66], "Si102": [-1.33, -1.04, -1.13], "O136": [1.89, -1.24, 1.63], "O185": [2.18, -0.15, -0.71], "O180": [0.79, 1.56, -2.09], "O46": [-1.03, -2.34, -0.16], "O183": [-2.44, 0.04, -0.46], "O63": [-2.05, -1.62, -2.45], "O64": [1.11, -0.96, -2.97], "Si101": [2.98, -0.87, 0.5], "O130": [-0.19, 2.08, 3.23], "O72": [1.23, -0.05, 3.88], "La5": [-1.66, 2.24, -2.9], "O43": [-0.53, 4.11, 1.69], "Si125": [-3.9, 0.52, -1.08], "O77": [-2.63, 2.55, 2.34], "Si124": [-1.36, -3.86, 0.27], "Si123": [-1.26, 3.24, 2.83], "Si94": [1.66, 2.68, -2.99], "O157": [2.07, -3.76, -1.52], "Si93": [0.16, 1.03, 4.41], "O186": [-3.7, 1.18, -2.55], "La34": [-0.78, -1.56, -4.58], "O190": [-1.07, 0.85, -4.6], "O145": [2.0, 4.48, 0.84], "La1": [2.71, -2.54, -3.7], "O166": [2.82, 1.93, -3.81], "O172": [-2.63, -4.42, -0.55], "La15": [-4.33, -2.62, -2.75], "La25": [4.88, 0.76, -3.17], "La7": [4.31, 4.95, -3.26]}, "top, those over 0.1 Å from the start": {"H198": [0.0, 0.0, 0.0], "O196": [-0.76, -0.29, 0.76], "H197": [-1.29, 0.45, 1.1], "Si107": [1.06, 0.09, -1.6], "Si102": [-1.62, -1.07, -0.67], "O136": [1.93, -1.04, 1.45], "O185": [2.6, 0.02, -0.88], "O180": [0.9, 1.71, -2.02], "O46": [-1.21, -2.56, -0.16], "O183": [-2.95, -0.23, -0.17], "O63": [-1.93, -1.29, -2.24], "O64": [1.15, -0.81, -2.94], "Si101": [3.17, -0.79, 0.42], "O43": [-0.48, 3.95, 1.55], "Si125": [-4.16, 0.46, -1.02], "Si124": [-1.43, -4.06, 0.34], "Si94": [1.65, 2.8, -3.01], "O186": [-3.73, 1.15, -2.43], "La34": [-0.8, -1.48, -4.47], "O166": [2.78, 2.06, -3.89], "O172": [-2.73, -4.64, -0.41], "La25": [4.75, 0.81, -3.21]}, "end, those over 0.1 Å from the start": {"H198": [0.62, -0.84, -2.17], "O196": [-0.85, 0.2, -0.7], "H197": [-0.69, 0.53, 0.19], "Si107": [1.65, 0.2, -1.96], "Si102": [-1.89, -1.09, -0.77], "O136": [1.81, -1.2, 1.58], "O185": [2.35, 0.16, -0.5], "O180": [1.09, 1.72, -2.16], "O46": [-1.23, -2.37, 0.01], "O183": [-3.21, -0.49, -0.04], "O63": [-2.19, -1.55, -2.27], "O64": [2.74, -0.16, -3.07], "Si101": [3.03, -0.82, 0.58], "La5": [-1.61, 2.16, -2.79], "O43": [-0.59, 4.02, 1.58], "Si125": [-4.25, 0.45, -0.92], "Si124": [-1.47, -3.92, 0.38], "Si94": [1.72, 2.99, -3.03], "O157": [1.99, -3.52, -1.6], "O186": [-3.57, 1.14, -2.21], "La34": [-1.11, -1.65, -4.59], "O190": [-0.97, 0.79, -4.45], "La1": [2.79, -2.48, -3.8], "O166": [2.96, 2.54, -3.95], "O172": [-2.72, -4.5, -0.47], "La25": [4.82, 0.85, -3.33], "La7": [4.3, 4.94, -3.36]}}, "other_routes_in_r²SCAN": ["Its top lies 0.22 eV under the given one's, and in it Si102–O196 also forms.", "Its top lies 0.09 eV over the given one's."], "run_times": ["r²SCAN relaxation in our DFT code (195 atoms): 94 s on 16 vCPUs (AMD EPYC).", "r²SCAN single point with a search for lower states in our DFT code, 5 runs (194 to 197 atoms): 114 to 275 s each on 16 vCPUs (AMD EPYC, Intel Xeon).", "sketches of the reaction's routes from a model of springs: 5 s on 2 vCPUs (AMD EPYC).", "searches for saddles and their ends with a learned potential, and not DFT (197 atoms): 83 s on one shared H100.", "r²SCAN single point in our DFT code, 4 runs (197 atoms): 43 to 57 s each on 16 vCPUs (AMD EPYC, Intel Xeon).", "r²SCAN relaxation of a reaction's end in our DFT code, 9 runs (194 to 197 atoms): 165 to 352 s each on 16 vCPUs (AMD EPYC, Intel Xeon).", "r²SCAN elastic band in our DFT code, 3 runs (197 atoms): 1,411 to 4,159 s each on 16 vCPUs (AMD EPYC, Intel Xeon).", "HSE06 relaxation in our DFT code (195 atoms): 438 s on 16 vCPUs (AMD EPYC).", "HSE06 single point with a search for lower states in our DFT code (195 atoms): 28 s on one H200.", "HSE06 relaxation of a reaction's end in our DFT code, 3 runs (194 to 197 atoms): 586 to 782 s each on 16 vCPUs (AMD EPYC 9755, Intel Xeon).", "HSE06 elastic band in our DFT code (197 atoms): 4,477 s on 32 vCPUs (AMD EPYC).", "HSE06 single point with a search for lower states in our DFT code, 4 runs (194 to 197 atoms): 550 to 3,599 s each on 32 vCPUs (AMD EPYC, Intel Xeon).", "HISS single point with a search for lower states in our DFT code, 4 runs (194 to 197 atoms): 478 to 726 s each on 32 vCPUs (AMD EPYC, Intel Xeon).", "HISS single point with a search for lower states in our DFT code (195 atoms): 43 s on one H200.", "RPBE single point with a search for lower states in our DFT code, 5 runs (194 to 197 atoms): 112 to 155 s each on 16 vCPUs (AMD EPYC, Intel Xeon, Intel Xeon 6975P-C).", "r²SCAN+rVV10 single point with a search for lower states in our DFT code, 5 runs (194 to 197 atoms): 140 to 467 s each on 16 vCPUs (AMD EPYC, AMD EPYC 9755, Intel Xeon).", "r²SCAN displacements of hydrogen in our DFT code, 3 runs (197 atoms): 203 to 326 s each on 16 vCPUs (Intel Xeon, Intel Xeon Platinum 8488C)."]}